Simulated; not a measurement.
{"formula": "Ta4SiC2P", "space_group": "P-6m2", "property": "electric field gradients and quadrupole couplings", "method": {"name": "r²SCAN", "program": "dft", "known_error": "In our tests on 74 crystals, 83 quadrupole couplings of various elements lay typically 10% from the measured ones, and within 25% four times in five, though small ones can be far off."}, "notes": ["The gradients are for atoms at rest. Vzz is the tensor's principal value of largest size. A coupling is the size of eQVzz/h, for the isotope's tabulated quadrupole moment Q (Stone, IAEA, INDC(NDS)-0833, 2021). A site's number counts its element's sites in the structure's order.", "Spin–orbit coupling is left out, which can move the gradients at and beside Ta. In our tests it moved some heavy elements' by next to nothing, and Bi's in Bi₂Se₃ by over half."], "caution": "Some of these results are doubtful; see the notes after them.", "structure": {"cell": {"a": 3.27, "c": 11.758}, "sites": [["Ta", "2g", 0, 0, 0.3534], ["Ta", "2h", "1/3", "2/3", 0.1556], ["Si", "1a", 0, 0, 0], ["C", "2i", "2/3", "1/3", 0.2534], ["P", "1d", "1/3", "2/3", 0.5]], "relaxed_in": "r²SCAN", "starting_structure": "a calculated one from the Open Quantum Materials Database"}, "values": {"sites": {"Ta1": {"Vzz_1e21_V_per_m2": -1.66, "asymmetry": 0.0, "Vzz_axis": "along c", "isotope": "181Ta", "quadrupole_coupling_size_MHz": 127, "highest_NQR_line_MHz": 27.2}, "Ta2": {"Vzz_1e21_V_per_m2": 0.15, "asymmetry": 0.0, "Vzz_axis": "along c", "isotope": "181Ta", "quadrupole_coupling_size_MHz": 11.6, "highest_NQR_line_MHz": 2.49}, "Si": {"Vzz_1e21_V_per_m2": -3.52, "asymmetry": 0.0}, "C": {"Vzz_1e21_V_per_m2": 0.18, "asymmetry": 0.0}, "P": {"Vzz_1e21_V_per_m2": -0.4, "asymmetry": 0.0}}}, "ground_state": {"method": "r²SCAN", "program": "dft", "energy_above_hull_meV_per_atom": 45, "magnetic_order": "none"}, "notes_on_the_results": {"notes": ["At Ta2, a coarser mesh of k-points changes the gradient by 20%.", "By Löwdin's projections, Ta1's d orbitals hold 4.00 electrons, and dxy + dx²−y² − (dxz + dyz)/2 − dz² is +0.01, with z along the axis of Vzz; Ta2's d orbitals hold 4.01 electrons, and dxy + dx²−y² − (dxz + dyz)/2 − dz² is −0.05, with z along the axis of Vzz. These counts move charge from anions to cations, so they compare only between sites with like neighbours, and to about 0.03 electron. A positive imbalance makes Vzz more positive, but uneven p orbitals, which aren't counted, often outweigh it.", "At Si, C and P, a coarser mesh of k-points may change the gradient by up to a quarter, or by 0.04 × 10²¹ V/m² where it is small."]}, "run_times": {"this_property": ["r²SCAN single point with electric field gradients (8 atoms, 4,375 k-points): 12 s on 16 vCPUs (AMD EPYC).", "r²SCAN single point with electric field gradients (8 atoms, 2,166 k-points): 27 s on 4 vCPUs (AMD EPYC).", "r²SCAN single point (8 atoms, 1,125 k-points): 17 s on 4 vCPUs (AMD EPYC).", "Together these used 6.1 vCPU-minutes."]}}